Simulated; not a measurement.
{"material": "amorphous Ga₂Ti₂O₇ on monolayer WS₂", "family": "amorphous insulators on monolayer channels", "design": {"channel": "WS2", "host": "Ga", "guest": "Ti", "share": 0.5, "nitrogen": 0}, "what": "one periodic stack of amorphous Ga₂Ti₂O₇ and monolayer WS₂, with two interfaces", "formula": "Ga22Ti22W12H8O81S24", "method": "A stack is periodic, with one perfect trigonal prismatic sheet of 12 formula units between the two faces of a film of the insulator. The film was melted and quenched alone by the learned potential PET-MAD, with every mass set to 25 u, and four hydrogens on each face, which extra anions balance (two H₂O in an oxide). Restraints kept it within 21 Å, the anions apart, and each hydrogen on an anion near its face. That potential, with D3's dispersion, laid the sheet on the film and set the stack's height. Then r²SCAN+rVV10 relaxed its atoms for up to about eight steps at Γ, and r²SCAN at one other k-point lined up the sheet and the film's middle by the potentials at their atoms. The insulator's edges are medians over 6 cells of the glass alone, which PET-MAD quenched and r²SCAN relaxed. They are from PBE0 with 1/ε∞ of exact exchange, in one snapshot of PET-MAD's zero-point and 300 K vibrations. The sheet is cut from the 2H crystal, as r²SCAN+rVV10 relaxes that. Its edges are the free sheet's in HSE06, each moved as spin–orbit coupling moves r²SCAN's. The code is our DFT code, but for the crystal, the spin–orbit shifts and the glass's ε∞, which are VASP's.", "check_against_measurements": {"summary": "This method failed its check, against 20 barriers for holes by photoemission on MoS₂ and WS₂ of one or more layers. A change of insulator was 1.31 eV off (root mean square), where 0.5 was allowed and predicting no change gives 1.28. The values were 1.0 eV off, and the worst, one each of TiO₂ and ZnO, 2.5 eV. Three changes of channel on silica were 0.95 eV off, against 0.57. Six conduction edges by internal photoemission were from 0.4 eV too low to 1.4 eV too high. These figures are from before hydrogen was tethered to the anions in the melt. The channel's gap, which the barrier for electrons subtracts, is unchecked, as are the density, the permittivity and the bonds.", "properties": {}}, "caveats": ["The barriers rest on the dipoles of the film's faces, which the potential and the assumed amount of hydrogen set, and the standard errors leave that out. The potential feels no long-range field, and nothing keeps a film unpolarised. So a stack's barriers are for the film's middle, between faces whose own can differ by 2 eV. An insulator that is grown on a sheet may meet it quite differently, and its screening of the sheet's gap isn't included.", "A stack has a gap if r²SCAN gives it over 0.3 eV at its one k-point. The others are averaged in, and the mean is unsound if they are the majority.", "By our own rule, a cell is partly crystallised if its cations' strongest Bragg peak is over half a perfect crystal's. Glassy ones have 0.15 to 0.4 of it, and some lie between.", "The hybrid's gaps of these glasses can miss those of real films by about 2 eV either way. Silica's is 9.9 eV against a measured 8.9 (Afanas'ev and Stesmans, 2000).", "The quick quench leaves defects in some films, such as molecules of water, or silicon with under four anions."], "this_stack": {"electron_barrier_ev": 1.01, "hole_barrier_ev": 2.263, "r2scan_gap_at_one_k_point_ev": 1.968}, "mean_of_all_stacks": {"electron_barrier_ev": 0.601, "hole_barrier_ev": 2.67, "percent_with_a_gap": 100.0}, "partly_crystallised": false, "strongest_bragg_peak_of_the_cations": 0.309, "closest_pair_across_without_hydrogen": {"atoms": "S–O", "angstrom": 2.91}, "hydrogens_on_no_anion": 0, "oxygens_with_two_or_more_hydrogens": 0, "quench_ps": 15.6, "structure_from_learned_potential": {"lattice_angstrom": [[10.97, 0.0, 0.0], [-5.485, 9.5, 0.0], [0.0, 0.0, 23.051]], "sites_fractional": [["W", 0.141, 0.6678, 0.0651], ["S", 0.8076, 0.3343, 0.9972], ["S", 0.8074, 0.3354, 0.131], ["W", 0.3077, 0.0004, 0.0656], ["S", 0.9741, 0.6684, 0.9974], ["S", 0.975, 0.6679, 0.1332], ["W", 0.1416, 0.1678, 0.0657], ["S", 0.8077, 0.8349, 0.999], ["S", 0.8085, 0.8349, 0.1342], ["W", 0.3076, 0.5013, 0.066], ["S", 0.9749, 0.1672, 0.9977], ["S", 0.9765, 0.1698, 0.1333], ["W", 0.4747, 0.8342, 0.0663], ["S", 0.1421, 0.5012, 0.9974], ["S", 0.1398, 0.5011, 0.1328], ["W", 0.4744, 0.3342, 0.0665], ["S", 0.1415, 0.0013, 0.9977], ["S", 0.1418, 0.0016, 0.1334], ["W", 0.6413, 0.6677, 0.0665], ["S", 0.3086, 0.3351, 0.9983], ["S", 0.307, 0.3349, 0.1337], ["W", 0.8088, 0.0017, 0.0664], ["S", 0.4748, 0.6678, 0.9989], ["S", 0.4739, 0.6672, 0.1339], ["W", 0.6406, 0.1668, 0.0654], ["S", 0.3097, 0.8348, 0.9978], ["S", 0.3073, 0.834, 0.1334], ["W", 0.8077, 0.5022, 0.0652], ["S", 0.4743, 0.1677, 0.9981], ["S", 0.4742, 0.1668, 0.1335], ["W", 0.9748, 0.8346, 0.0658], ["S", 0.6399, 0.5003, 0.9989], ["S", 0.6416, 0.5015, 0.1341], ["W", 0.9751, 0.3345, 0.0648], ["S", 0.6417, 0.0004, 0.9985], ["S", 0.6415, 0.0014, 0.1338], ["O", 0.6092, 0.827, 0.4324], ["O", 0.2452, 0.0823, 0.7902], ["O", 0.9664, 0.3043, 0.4543], ["O", 0.8219, 0.4286, 0.72], ["O", 0.2625, 0.4229, 0.4533], ["O", 0.9743, 0.7703, 0.4562], ["O", 0.7995, 0.0551, 0.5063], ["O", 0.9914, 0.6221, 0.5311], ["O", 0.9663, 0.7438, 0.7347], ["O", 0.9309, 0.2562, 0.7182], ["O", 0.7142, 0.8926, 0.6806], ["O", 0.0757, 0.9196, 0.5434], ["Ti", 0.3545, 0.3344, 0.6449], ["Ti", 0.9569, 0.2343, 0.5322], ["O", 0.2663, 0.0036, 0.4692], ["O", 0.9135, 0.7372, 0.6157], ["O", 0.2204, 0.7383, 0.4317], ["O", 0.7107, 0.596, 0.6943], ["O", 0.2872, 0.6411, 0.6248], ["O", 0.5369, 0.6261, 0.2991], ["Ti", 0.8318, 0.2174, 0.315], ["Ga", 0.8425, 0.7211, 0.7933], ["Ti", 0.5873, 0.9558, 0.6955], ["Ti", 0.8925, 0.7392, 0.5326], ["O", 0.1442, 0.2977, 0.7982], ["Ti", 0.872, 0.5963, 0.677], ["Ti", 0.1533, 0.9018, 0.7521], ["Ga", 0.2719, 0.468, 0.5292], ["Ga", 0.7574, 0.382, 0.7993], ["O", 0.3663, 0.0339, 0.2654], ["Ga", 0.3861, 0.0698, 0.6413], ["O", 0.4056, 0.4387, 0.5723], ["O", 0.8941, 0.0393, 0.8352], ["Ga", 0.0295, 0.3789, 0.7787], ["O", 0.4681, 0.8064, 0.2509], ["Ti", 0.3615, 0.6466, 0.2908], ["O", 0.2886, 0.1516, 0.5932], ["Ga", 0.7816, 0.266, 0.4329], ["O", 0.426, 0.2294, 0.6892], ["O", 0.6918, 0.75, 0.7805], ["Ga", 0.4204, 0.0857, 0.4197], ["Ga", 0.1157, 0.3671, 0.4004], ["O", 0.2316, 0.7812, 0.5596], ["Ti", 0.8214, 0.2948, 0.6647], ["O", 0.918, 0.3985, 0.8286], ["O", 0.5845, 0.2313, 0.8028], ["O", 0.8709, 0.4608, 0.6145], ["O", 0.4569, 0.9057, 0.4996], ["Ti", 0.0606, 0.0989, 0.8008], ["O", 0.4121, 0.6745, 0.3726], ["O", 0.6051, 0.9393, 0.5885], ["Ga", 0.7094, 0.92, 0.8149], ["O", 0.4353, 0.3855, 0.8026], ["O", 0.9082, 0.2195, 0.6125], ["O", 0.4019, 0.9064, 0.6595], ["O", 0.6663, 0.6634, 0.8981], ["O", 0.0897, 0.504, 0.365], ["O", 0.771, 0.1007, 0.3885], ["Ga", 0.9915, 0.1539, 0.6703], ["O", 0.4158, 0.5867, 0.831], ["Ga", 0.1743, 0.3083, 0.2861], ["O", 0.5814, 0.8518, 0.8745], ["Ga", 0.1615, 0.8139, 0.4902], ["Ga", 0.8144, 0.45, 0.5308], ["Ti", 0.9659, 0.8527, 0.3875], ["Ti", 0.6074, 0.0841, 0.5309], ["O", 0.6336, 0.9984, 0.7681], ["O", 0.4464, 0.9577, 0.3747], ["O", 0.6533, 0.1487, 0.6713], ["Ti", 0.2756, 0.7008, 0.7028], ["O", 0.5968, 0.4867, 0.3708], ["Ti", 0.5986, 0.6814, 0.6925], ["O", 0.0106, 0.8733, 0.8271], ["O", 0.9066, 0.2884, 0.2443], ["Ga", 0.4262, 0.813, 0.4266], ["O", 0.7946, 0.4404, 0.4496], ["O", 0.6549, 0.0712, 0.2786], ["O", 0.2765, 0.3602, 0.3574], ["Ti", 0.2226, 0.1234, 0.5196], ["Ga", 0.747, 0.892, 0.5963], ["O", 0.4184, 0.661, 0.5282], ["Ga", 0.0527, 0.9273, 0.6234], ["O", 0.9296, 0.6509, 0.3528], ["O", 0.1989, 0.5305, 0.7469], ["Ga", 0.5736, 0.5524, 0.8369], ["O", 0.4283, 0.4921, 0.6987], ["Ti", 0.1157, 0.6724, 0.3612], ["O", 0.7762, 0.7969, 0.3703], ["O", 0.1827, 0.28, 0.6618], ["O", 0.3876, 0.1976, 0.3697], ["Ga", 0.4516, 0.9364, 0.2955], ["O", 0.6011, 0.691, 0.6127], ["O", 0.0106, 0.0417, 0.7301], ["Ti", 0.5891, 0.6696, 0.3822], ["Ga", 0.4346, 0.229, 0.7724], ["O", 0.7152, 0.5483, 0.5417], ["O", 0.7412, 0.5405, 0.8199], ["O", 0.3705, 0.2638, 0.477], ["Ga", 0.3198, 0.4572, 0.7705], ["O", 0.5908, 0.159, 0.4567], ["O", 0.5025, 0.1184, 0.576], ["O", 0.7752, 0.3296, 0.3503], ["O", 0.9731, 0.0071, 0.4226], ["O", 0.1283, 0.9226, 0.3469], ["O", 0.0126, 0.2443, 0.3339], ["O", 0.7819, 0.2678, 0.5313], ["O", 0.939, 0.0041, 0.617], ["O", 0.1911, 0.9584, 0.6742], ["O", 0.2538, 0.4829, 0.2534], ["O", 0.1979, 0.1688, 0.2592], ["O", 0.5346, 0.5605, 0.4571], ["Ga", 0.257, 0.0895, 0.3117], ["O", 0.0847, 0.6443, 0.6692], ["Ti", 0.4022, 0.3699, 0.4128], ["O", 0.2514, 0.819, 0.7602], ["Ti", 0.5742, 0.5971, 0.5358], ["O", 0.2471, 0.7391, 0.3049], ["Ti", 0.412, 0.7968, 0.5726], ["Ga", 0.7682, 0.493, 0.3773], ["O", 0.1052, 0.2007, 0.5263], ["O", 0.7577, 0.7945, 0.5268], ["O", 0.4628, 0.7444, 0.7164], ["O", 0.1026, 0.4442, 0.5555], ["Ti", 0.1003, 0.5987, 0.5936], ["Ti", 0.7926, 0.9772, 0.4333], ["H", 0.5407, 0.5433, 0.2882], ["H", 0.6682, 0.0368, 0.2417], ["H", 0.8607, 0.3038, 0.2116], ["H", 0.4062, 0.0896, 0.2306], ["H", 0.4406, 0.6847, 0.8359], ["H", 0.0267, 0.8682, 0.868], ["H", 0.6262, 0.7235, 0.9053], ["H", 0.55, 0.9181, 0.8822]]}, "structure_after_r2scan": {"lattice_angstrom": [[10.97, 0.0, 0.0], [-5.485, 9.5, 0.0], [0.0, 0.0, 23.051]], "sites_fractional": [["W", 0.1162, 0.6687, 0.0603], ["S", 0.7827, 0.3355, 0.9921], ["S", 0.7826, 0.3369, 0.1272], ["W", 0.2827, 0.0016, 0.0607], ["S", 0.9498, 0.6698, 0.992], ["S", 0.9496, 0.6687, 0.1284], ["W", 0.1165, 0.169, 0.0606], ["S", 0.7838, 0.8381, 0.9938], ["S", 0.7832, 0.8358, 0.1292], ["W", 0.2829, 0.5023, 0.0606], ["S", 0.9498, 0.169, 0.9925], ["S", 0.9512, 0.1703, 0.129], ["W", 0.4498, 0.8352, 0.061], ["S", 0.1166, 0.5023, 0.992], ["S", 0.1164, 0.5027, 0.1286], ["W", 0.4488, 0.3352, 0.0612], ["S", 0.1164, 0.0021, 0.9923], ["S", 0.1163, 0.0022, 0.1288], ["W", 0.6162, 0.6691, 0.0607], ["S", 0.2832, 0.3356, 0.9925], ["S", 0.2822, 0.3359, 0.1289], ["W", 0.7839, 0.0036, 0.0613], ["S", 0.4497, 0.6689, 0.9926], ["S", 0.4492, 0.6681, 0.1289], ["W", 0.6157, 0.1689, 0.0606], ["S", 0.2837, 0.8355, 0.9925], ["S", 0.2825, 0.8346, 0.1288], ["W", 0.7827, 0.5031, 0.0599], ["S", 0.4492, 0.169, 0.9927], ["S", 0.4489, 0.1681, 0.1289], ["W", 0.9499, 0.8359, 0.0608], ["S", 0.6139, 0.5007, 0.9929], ["S", 0.6165, 0.5026, 0.1288], ["W", 0.9504, 0.3362, 0.0603], ["S", 0.6169, 0.0029, 0.9932], ["S", 0.6161, 0.0026, 0.1291], ["O", 0.6226, 0.8266, 0.429], ["O", 0.2468, 0.0748, 0.7928], ["O", 0.9717, 0.2995, 0.4561], ["O", 0.8294, 0.4278, 0.7208], ["O", 0.269, 0.4178, 0.4561], ["O", 0.9799, 0.773, 0.4579], ["O", 0.8028, 0.0549, 0.512], ["O", 0.0024, 0.6266, 0.5327], ["O", 0.9633, 0.7372, 0.7405], ["O", 0.9407, 0.2608, 0.7187], ["O", 0.7241, 0.8995, 0.6803], ["O", 0.0839, 0.9195, 0.546], ["Ti", 0.3635, 0.3394, 0.6488], ["Ti", 0.9672, 0.2368, 0.5344], ["O", 0.2723, 0.0012, 0.4716], ["O", 0.9229, 0.7391, 0.6181], ["O", 0.2281, 0.7359, 0.4335], ["O", 0.7112, 0.5892, 0.6918], ["O", 0.298, 0.6451, 0.6264], ["O", 0.5346, 0.6191, 0.2988], ["Ti", 0.8385, 0.2225, 0.3145], ["Ga", 0.8419, 0.7189, 0.8036], ["Ti", 0.595, 0.9603, 0.6954], ["Ti", 0.9015, 0.7426, 0.5343], ["O", 0.1516, 0.2989, 0.7997], ["Ti", 0.8764, 0.5986, 0.68], ["Ti", 0.1516, 0.8932, 0.7555], ["Ga", 0.2821, 0.4692, 0.5314], ["Ga", 0.7609, 0.3725, 0.7984], ["O", 0.3791, 0.039, 0.2695], ["Ga", 0.3877, 0.069, 0.6442], ["O", 0.4144, 0.4404, 0.5756], ["O", 0.9036, 0.042, 0.8361], ["Ga", 0.0386, 0.3811, 0.7798], ["O", 0.4697, 0.8064, 0.2516], ["Ti", 0.3628, 0.6452, 0.2915], ["O", 0.2906, 0.1507, 0.5972], ["Ga", 0.7865, 0.2684, 0.4337], ["O", 0.4296, 0.228, 0.6923], ["O", 0.7099, 0.7623, 0.7742], ["Ga", 0.4262, 0.0833, 0.422], ["Ga", 0.121, 0.3589, 0.4024], ["O", 0.2422, 0.7821, 0.5602], ["Ti", 0.8306, 0.2983, 0.6647], ["O", 0.922, 0.3936, 0.8294], ["O", 0.5871, 0.2233, 0.8043], ["O", 0.8829, 0.4656, 0.6158], ["O", 0.4716, 0.907, 0.4993], ["Ti", 0.0708, 0.1015, 0.8027], ["O", 0.4175, 0.672, 0.3732], ["O", 0.6088, 0.9413, 0.5916], ["Ga", 0.7226, 0.9255, 0.8108], ["O", 0.431, 0.3707, 0.8077], ["O", 0.9173, 0.2209, 0.6139], ["O", 0.4072, 0.9102, 0.664], ["O", 0.7052, 0.6786, 0.8861], ["O", 0.0932, 0.4942, 0.3676], ["O", 0.7748, 0.1071, 0.3916], ["Ga", 0.9993, 0.1554, 0.6719], ["O", 0.4342, 0.5846, 0.8341], ["Ga", 0.1816, 0.3076, 0.2866], ["O", 0.5954, 0.8467, 0.8708], ["Ga", 0.1657, 0.8104, 0.4913], ["Ga", 0.8236, 0.4534, 0.5326], ["Ti", 0.9659, 0.8444, 0.386], ["Ti", 0.6131, 0.088, 0.5331], ["O", 0.6449, 0.0073, 0.7677], ["O", 0.4533, 0.9567, 0.3764], ["O", 0.6612, 0.1529, 0.6705], ["Ti", 0.2846, 0.704, 0.7056], ["O", 0.5956, 0.4767, 0.3727], ["Ti", 0.6115, 0.6885, 0.6951], ["O", 0.0166, 0.8701, 0.8313], ["O", 0.9001, 0.311, 0.2456], ["Ga", 0.4348, 0.8105, 0.4273], ["O", 0.8051, 0.4446, 0.4515], ["O", 0.6657, 0.0654, 0.2806], ["O", 0.2733, 0.3511, 0.36], ["Ti", 0.2315, 0.1225, 0.5225], ["Ga", 0.7543, 0.8965, 0.5968], ["O", 0.4263, 0.6612, 0.5278], ["Ga", 0.0599, 0.9294, 0.6259], ["O", 0.9387, 0.6468, 0.3557], ["O", 0.2106, 0.534, 0.7504], ["Ga", 0.5753, 0.5307, 0.8411], ["O", 0.4369, 0.4936, 0.7033], ["Ti", 0.1209, 0.6635, 0.3643], ["O", 0.7785, 0.7676, 0.3626], ["O", 0.1906, 0.2852, 0.6637], ["O", 0.3888, 0.1939, 0.3733], ["Ga", 0.4633, 0.9391, 0.2974], ["O", 0.6083, 0.6959, 0.6139], ["O", 0.019, 0.0453, 0.7318], ["Ti", 0.5948, 0.6627, 0.3807], ["Ga", 0.4349, 0.2189, 0.7751], ["O", 0.7247, 0.5514, 0.5442], ["O", 0.7384, 0.5278, 0.8162], ["O", 0.3803, 0.2635, 0.4809], ["Ga", 0.329, 0.4578, 0.7737], ["O", 0.5963, 0.1638, 0.4593], ["O", 0.4992, 0.1117, 0.5772], ["O", 0.7759, 0.329, 0.3524], ["O", 0.9624, 0.9965, 0.4204], ["O", 0.1299, 0.9258, 0.3475], ["O", 0.0124, 0.2391, 0.3306], ["O", 0.7878, 0.2702, 0.5339], ["O", 0.9472, 0.0063, 0.6183], ["O", 0.1933, 0.9543, 0.678], ["O", 0.2549, 0.4813, 0.2542], ["O", 0.2094, 0.1709, 0.2594], ["O", 0.5435, 0.5603, 0.4591], ["Ga", 0.2635, 0.091, 0.3135], ["O", 0.096, 0.6469, 0.6712], ["Ti", 0.4062, 0.3661, 0.416], ["O", 0.2535, 0.8139, 0.7634], ["Ti", 0.5839, 0.6001, 0.5373], ["O", 0.2484, 0.7339, 0.3072], ["Ti", 0.4206, 0.7965, 0.5729], ["Ga", 0.7718, 0.4921, 0.3787], ["O", 0.1094, 0.1953, 0.5266], ["O", 0.7645, 0.7957, 0.5279], ["O", 0.4734, 0.7489, 0.7172], ["O", 0.1126, 0.4448, 0.5575], ["Ti", 0.1105, 0.6013, 0.596], ["Ti", 0.7959, 0.9853, 0.4378], ["H", 0.5512, 0.5512, 0.2795], ["H", 0.6779, 0.0259, 0.2449], ["H", 0.85, 0.3305, 0.2158], ["H", 0.397, 0.0748, 0.2302], ["H", 0.4653, 0.6845, 0.8412], ["H", 0.0411, 0.8734, 0.8718], ["H", 0.6665, 0.7395, 0.8958], ["H", 0.5662, 0.9113, 0.8844]]}, "definitions": "The barrier for holes is the channel's valence edge less the insulator's, and that for electrons is the insulator's conduction edge less the channel's. By our own rule, the glass's valence edge passes over one filled level for every 20 anions, which in oxides usually puts it 0.2 to 0.7 eV under the highest, and with nitrogen can put it further. Its conduction edge passes over up to as many empty levels that are spread over fewer than ten atoms.", "run_times": ["r²SCAN and HSE06 on the channel in our DFT code, 2 runs (3 to 12 atoms): 22 to 28 s each on 16 vCPUs (AMD EPYC, Intel Xeon).", "melt, quench and vibrations of the glass with PET-MAD, 6 runs (110 atoms): 2,395 to 4,242 s each on 4 vCPUs (AMD EPYC).", "r²SCAN relaxation of the glass in our DFT code, 6 runs (110 atoms): 220 to 949 s each on 16 vCPUs (AMD EPYC, Intel Xeon).", "levels of the glass in our DFT code, once with HSE06 and twice with dielectric-dependent PBE0, 6 runs (110 atoms): 337 to 811 s each on 16 vCPUs (AMD EPYC, Intel Xeon).", "melt and quench of the film with PET-MAD, 16 runs (133 atoms): 2,153 to 2,574 s each on 4 vCPUs (AMD EPYC).", "relaxation of the sheet on the film with PET-MAD and D3, 16 runs (169 atoms): 456 to 1,053 s each on 4 vCPUs (AMD EPYC).", "r²SCAN+rVV10 relaxation of the stack in our DFT code, 16 runs (169 atoms): 63 to 134 s each on 16 vCPUs (AMD EPYC, Intel Xeon)."]}